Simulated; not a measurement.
{"material": "amorphous Ge₃₆Si₂₇Te₃₇", "family": "selector and phase-change alloys", "design": {"base": "Si", "second": "Ge", "second_percent": 36, "third": "Te", "third_percent": 37, "fourth": null, "fourth_percent": 0}, "nominal_atomic_percent": {"Ge": 36.0, "Si": 27.0, "Te": 37.0}, "method": "One cell of this glass, which learned potentials quenched from the melt and DFT then relaxed. One cell's values scatter about the glass's. The melts were cooled under a load, which was chosen to bring six trial glasses near their measured densities. So fast a quench leaves more disorder than a real glass has, and the composition may really crystallise or unmix. VASP then calculated the cells in r²SCAN+rVV10 at one k-point, without spin. A learned potential proposes how the ions follow a strain or a field, and directions in which it slides are pinned. That can leave one cell's modulus a fifth too high. The moduli are Voigt's averages, an upper bound. Neighbours are counted within 0.4 Å of the sum of their covalent radii but not across four-membered rings, and their means are over the atoms. The mean bond length averages each kind of bond's median. The formation energy is from the elements' crystals and molecules, with no correction. The electrons' responses are plain r²SCAN's. The spectrum is of independent electrons on a finer mesh, with the empty bands raised by HSE06's shift. Tauc's line is fitted where α is 100,000 to 400,000 per cm. The index is at 1550 nm, from that spectrum alone. The index leaves out the defects' absorption, below the Tauc gap or under 0.25 eV in r²SCAN. A nearly gapless cell's index can be a fifth from the others'.", "check_against_measurements": {"summary": "Against measurements on chalcogenide films and glasses, this method's mean error, and its root-mean-square error in a change, were: density 3% low and 4% (32 cases, and 1 with no value); Young's modulus 14% low and 20% (32 cases); index 7% high and 11% (18 cases); dielectric constant κ 4% high and 24% (8 cases, and 2 with no value); Tauc gap 22% low and 29% (27 cases). Over amorphous materials of all sorts, they were 1% high and 2% for 50 bond lengths, and 1% high and 13% for 53 coordination numbers. Between like materials the Tauc gap did no better than predicting no change. There were too few cases to judge dielectric constant κ. No formation energy or thermal conductivity was compared.", "properties": {"density": {"bar": "met", "least_change_taken_as_resolved": "10%"}, "Young's modulus": {"bar": "missed, with an error in a change of 20%, against a bar of 13% and 44% for predicting no change", "least_change_taken_as_resolved": "22%"}, "refractive index": {"bar": "missed, with an error in a change of 11%, against a bar of 3.5% and 22% for predicting no change", "least_change_taken_as_resolved": "13%"}, "mean bond length": {"bar": "missed, with an error in a change of 2.7% among films, against a bar of 2% and 22% for predicting no change", "least_change_taken_as_resolved": "4%"}, "mean coordination number": {"bar": "missed, with an error in a change of 13% (15% among films), against a bar of 10% and 69% for predicting no change", "least_change_taken_as_resolved": "17%"}}, "failed": {"Tauc gap, between like materials": "an error in a change of 29%, against a bar of 9% and 24% for predicting no change"}}, "atoms_in_the_cell": {"Ge": 36, "Si": 27, "Te": 37}, "density_g_per_cm3": 4.839, "mean_coordination": 3.28, "mean_bond_length_angstrom": 2.539, "formation_energy_ev_per_atom": 0.114, "failures": ["It gave no elastic constants. The learned potential, which proposes the ions' moves, kept sliding into other minima."], "structure_from_the_learned_potential": {"cubic_cell_side_angstrom": 14.11, "positions_angstrom": {"Ge": [[2.33, 0.786, 2.33], [9.979, 3.162, 7.333], [12.759, 2.546, 0.122], [1.639, 12.07, 7.74], [4.732, 3.176, 11.819], [2.381, 1.218, 14.021], [9.295, 12.832, 7.02], [3.098, 4.541, 10.582], [10.695, 2.539, 12.962], [13.888, 5.336, 6.422], [1.868, 13.534, 9.778], [11.903, 10.412, 6.139], [3.838, 13.648, 12.915], [11.23, 12.04, 3.953], [6.137, 2.487, 1.952], [1.278, 11.558, 1.71], [13.835, 4.728, 8.793], [3.373, 6.897, 11.634], [1.634, 8.803, 5.793], [7.405, 0.438, 7.281], [3.363, 12.723, 2.271], [6.948, 9.702, 2.962], [11.356, 3.086, 3.652], [9.375, 10.52, 2.731], [11.679, 9.101, 10.595], [9.923, 9.11, 13.216], [3.285, 9.325, 4.0], [6.457, 4.879, 5.569], [10.315, 4.975, 2.265], [5.991, 8.383, 13.34], [3.872, 6.633, 8.007], [0.359, 1.515, 5.494], [7.992, 11.862, 10.746], [12.869, 0.254, 6.886], [6.206, 10.432, 0.653], [3.388, 13.068, 6.226]], "Si": [[5.283, 13.402, 7.777], [13.371, 12.062, 7.331], [12.444, 1.403, 2.238], [8.353, 3.989, 10.17], [4.97, 0.873, 11.264], [10.039, 1.943, 5.284], [0.485, 2.052, 12.715], [10.43, 0.642, 9.836], [12.284, 7.066, 6.066], [2.715, 1.287, 5.895], [13.836, 5.954, 10.904], [9.871, 12.595, 9.299], [0.41, 1.334, 10.368], [13.488, 3.588, 4.798], [12.524, 1.291, 9.055], [1.491, 3.167, 9.288], [10.874, 13.921, 5.583], [8.74, 5.084, 6.649], [8.575, 1.921, 8.985], [0.21, 0.544, 3.357], [11.801, 3.48, 8.921], [5.037, 12.597, 0.595], [10.588, 3.926, 10.94], [3.948, 0.529, 9.232], [5.421, 8.068, 3.945], [3.937, 11.674, 4.311], [3.217, 2.349, 7.936]], "Te": [[6.429, 11.769, 4.495], [6.889, 0.088, 1.133], [0.738, 4.364, 2.78], [0.958, 8.081, 11.385], [5.203, 8.569, 10.829], [2.174, 11.934, 11.853], [4.2, 6.689, 0.057], [11.464, 6.183, 11.803], [12.688, 8.519, 8.064], [13.172, 8.733, 4.285], [11.38, 13.313, 1.518], [8.222, 7.283, 14.104], [9.218, 10.291, 6.283], [0.101, 12.192, 4.004], [12.777, 5.081, 0.964], [7.51, 1.816, 4.981], [2.753, 9.717, 8.024], [6.189, 11.287, 8.77], [8.232, 6.156, 8.862], [13.761, 12.506, 13.949], [3.996, 3.274, 0.242], [9.984, 6.708, 5.153], [12.312, 11.78, 9.723], [5.066, 4.098, 8.234], [10.777, 0.064, 12.286], [9.091, 2.979, 0.852], [1.133, 4.553, 12.583], [9.033, 9.176, 10.581], [6.863, 4.573, 12.114], [8.638, 11.3, 0.072], [5.99, 5.826, 2.938], [11.201, 8.732, 2.063], [3.69, 2.501, 3.822], [7.407, 0.563, 11.323], [1.925, 9.06, 1.744], [2.245, 6.155, 5.803], [5.962, 7.597, 6.415]]}}, "structure_relaxed_by_dft": {"cubic_cell_side_angstrom": 14.057, "positions_angstrom": {"Ge": [[2.314, 0.788, 2.35], [9.899, 3.158, 7.288], [12.698, 2.671, 0.165], [1.553, 11.991, 7.718], [4.708, 3.211, 11.779], [2.372, 1.278, 14.006], [9.252, 12.718, 7.068], [3.052, 4.569, 10.589], [10.63, 2.653, 12.945], [13.854, 5.311, 6.414], [1.837, 13.469, 9.77], [11.852, 10.342, 6.005], [3.818, 13.673, 12.889], [11.272, 11.921, 3.922], [6.212, 2.401, 2.023], [1.251, 11.499, 1.673], [13.758, 4.728, 8.787], [3.253, 6.977, 11.51], [1.56, 8.658, 5.651], [7.375, 0.385, 7.325], [3.33, 12.661, 2.292], [6.983, 9.664, 2.927], [11.327, 3.047, 3.697], [9.387, 10.588, 2.558], [11.722, 9.049, 10.44], [9.816, 9.1, 13.137], [3.258, 9.18, 3.879], [6.362, 4.832, 5.478], [10.276, 4.968, 2.414], [5.912, 8.353, 13.3], [3.815, 6.522, 7.99], [0.341, 1.458, 5.535], [7.984, 11.756, 10.743], [12.814, 0.23, 6.983], [6.109, 10.411, 0.639], [3.305, 12.979, 6.184]], "Si": [[5.22, 13.317, 7.744], [13.195, 11.946, 7.437], [12.405, 1.428, 2.222], [8.283, 3.986, 10.134], [4.965, 0.896, 11.221], [10.018, 1.851, 5.296], [0.471, 2.117, 12.701], [10.352, 0.651, 9.857], [12.342, 7.083, 5.906], [2.706, 1.285, 5.878], [13.733, 5.972, 10.896], [9.878, 12.523, 9.344], [0.402, 1.35, 10.376], [13.442, 3.533, 4.846], [12.442, 1.325, 9.088], [1.484, 3.183, 9.288], [10.863, 13.782, 5.618], [8.659, 5.055, 6.509], [8.531, 1.918, 8.963], [0.194, 0.526, 3.366], [11.714, 3.51, 8.882], [4.989, 12.572, 0.608], [10.501, 3.967, 10.901], [3.92, 0.517, 9.218], [5.44, 7.986, 3.829], [3.92, 11.54, 4.305], [3.193, 2.347, 7.925]], "Te": [[6.412, 11.677, 4.565], [6.91, 14.011, 1.367], [0.789, 4.217, 2.799], [0.8, 8.207, 11.221], [5.263, 8.444, 10.739], [2.18, 11.883, 11.872], [4.036, 6.705, 14.054], [11.38, 6.183, 11.831], [12.832, 8.555, 7.915], [13.326, 8.266, 3.897], [11.315, 13.327, 1.5], [8.152, 7.29, 0.041], [9.158, 10.183, 6.436], [0.112, 12.13, 4.0], [12.735, 5.207, 1.144], [7.475, 1.699, 4.968], [3.021, 9.803, 7.765], [5.949, 11.209, 8.902], [8.193, 6.112, 8.758], [13.737, 12.528, 13.851], [4.055, 3.284, 0.293], [9.968, 6.752, 5.104], [12.328, 11.752, 9.911], [5.085, 4.013, 8.214], [10.708, 0.162, 12.312], [8.982, 2.993, 0.878], [1.117, 4.626, 12.616], [9.038, 9.207, 10.396], [6.842, 4.614, 12.097], [8.485, 11.321, 13.864], [6.253, 5.8, 2.851], [11.24, 8.956, 1.627], [3.702, 2.506, 3.854], [7.365, 0.526, 11.511], [2.062, 9.053, 1.469], [2.286, 6.016, 5.757], [5.884, 7.551, 6.351]]}}, "run_times": ["melt and quench on a learned NEP in LAMMPS, and an anneal on PET-MAD-S 1.6, 6 runs (100 atoms): 753 to 787 s each on 4 vCPUs (Intel Xeon).", "r²SCAN+rVV10 relaxation in VASP, 6 runs (100 atoms): 303 to 663 s each on 16 vCPUs (AMD EPYC, Intel Xeon).", "r²SCAN response to a field in VASP, 4 runs (100 atoms): 1,631 to 3,045 s each on 16 vCPUs (AMD EPYC, Intel Xeon).", "r²SCAN+rVV10 force constants in VASP, 4 runs (100 atoms): 359 to 498 s each on 16 vCPUs (Intel Xeon).", "r²SCAN+rVV10 elastic constants in VASP, 5 runs (100 atoms): 701 to 1,197 s each on 16 vCPUs (AMD EPYC, Intel Xeon).", "HSE06 levels in VASP, 4 runs (100 atoms): 125 to 188 s each on 16 vCPUs (AMD EPYC, Intel Xeon).", "r²SCAN optical spectrum in VASP, 4 runs (100 atoms): 397 to 578 s each on 16 vCPUs (AMD EPYC, Intel Xeon).", "r²SCAN+rVV10 elastic constants in VASP, with no result: 307 s on 16 vCPUs (Intel Xeon)."]}